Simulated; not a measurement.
{"formula": "PbVO3Cl", "space_group": "Pnma", "property": "the band gap in the modified Becke–Johnson potential, a semilocal stand-in for a hybrid", "method": {"name": "the mBJ potential, starting from the crystal as relaxed in r²SCAN+rVV10", "program": "VASP 6.6.1", "run_in": "mBJ", "in_general": "Tran and Blaha's potential (2009) is made for gaps. It is self-consistent on the ground state's structure and magnetic order, without spin–orbit coupling. In our tests against measured gaps, it erred by 0.2 eV without bias for 29 common s–p semiconductors, where r²SCAN was 0.55 too low. mBJ averaged 0.7 too low for wide-gap insulators, 0.4 for empty d shells and 1.3 for copper(I). Open d shells can be far off. VASP gives the potential and its levels, and our own scripts find the band edges.", "caveats": ["The authors of mBJ fitted its two parameters to the measured band gaps of 23 solids, and this crystal may have been among them."]}, "structure": {"cell": {"a": 10.026, "b": 5.247, "c": 7.093}, "sites": [["Pb", "4c", 0.1743, 0.25, 0.1051], ["V", "4c", 0.0287, 0.25, 0.5684], ["O", "4c", 0.1404, 0.25, 0.7313], ["O", "8d", 0.0894, 0.0061, 0.3875], ["Cl", "4c", 0.3951, 0.25, 0.4461]], "relaxed_in": "r²SCAN+rVV10", "starting_structure": "a measured one from the Crystallography Open Database"}, "values": {"band_gap_in_mBJ_in_eV": 2.59, "excess_of_the_least_direct_gap_over_the_band_gap_in_mBJ_in_eV": 0.1}, "notes_on_the_results": {"notes": ["Band gap in mBJ, by VASP, on the structure that r²SCAN+rVV10 gave: 2.59 eV, indirect, from the zone-boundary point k = (0, 0.5, 0.5) to the zone-boundary point k = (0.5, 0, 0.5). The least direct gap is 2.69 eV, at Γ. Here k is in the reciprocal axes of the conventional cell.", "The potential's strength c, which follows from the cell's mean of |∇ρ|/ρ, is 1.38. Becke and Johnson's own potential has c = 1.", "Band gap in r²SCAN+rVV10 itself, by our DFT code in the ground state: 2.29 eV, indirect, from a point near k = (0.13, 0, 0) to the zone-boundary point k = (0.5, 0, 0.5)."]}, "run_times": {"this_calculation": ["VASP, mBJ ground state and band-edge search (24 atoms, 36 k-points): 19 min on 16 vCPUs (Intel Xeon)."]}}